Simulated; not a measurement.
{"formula": "BaAuAs", "space_group": "P6_3/mmc", "property": "electron–phonon coupling and superconductivity", "method": {"name": "An attempt at harmonic phonons and their coupling to the electrons by linear response in PBEsol, with spin–orbit coupling, and then at the isotropic Eliashberg equations, with an assumed μ* of 0.13, the conventional value (arXiv:cond-mat/9604124), which we take at the phonons' root mean square energy", "program": "dft"}, "notes": ["The second relaxation and the linear response have no dispersion forces.", "The second relaxation has no spin–orbit coupling.", "It's in PBEsol since the DFT code's linear response in r²SCAN doesn't take spin–orbit coupling."], "caution": "Some of these results are doubtful; see the notes after them.", "structure": {"cell": {"a": 4.553, "c": 9.032}, "sites": [["Ba", "2a", 0, 0, 0], ["Au", "2c", "1/3", "2/3", 0.25], ["As", "2d", "1/3", "2/3", 0.75]], "relaxed_in": "r²SCAN+rVV10", "starting_structure": "a calculated one from the Materials Project"}, "values": {"electron_phonon_coupling_lambda": null, "superconducting_temperature_K": null}, "ground_state": {"method": "r²SCAN+rVV10", "program": "dft", "energy_above_hull_meV_per_atom": 0, "magnetic_order": "none"}, "notes_on_the_results": {"notes": ["No value is given. It is a semimetal or a poor metal, with a plasma energy of 1.2 eV in PBEsol, whose few carriers depend too much on the functional and the mesh.", "The run's numbers follow all the same. They may be far off.", "The DFT code relaxed the crystal again in PBEsol, where its volume is 1.9% smaller. Linear response gave its harmonic phonons and their coupling to the electrons, with spin–orbit coupling, on a mesh that stands for a supercell 14 Å wide. The electrons' smearing of 0.4 eV, with which the phonons were calculated, can hide a weak charge-density wave. For the sums over the Fermi surface, the phonons and their coupling were interpolated onto a much denser mesh.", "Coupling: λ = 0.09, with 0.08 states per eV per atom at PBEsol's Fermi level. The phonons that couple have a logarithmic mean of 9.7 meV and a root mean square of 12.2 meV, so λ⟨ω²⟩ = 14 meV². That product goes inversely as the mass of the atoms that move, so it weighs light atoms most, and compares the strength of scattering only between crystals of like masses. The highest phonon is 24.1 meV.", "Phonons under 10.8 meV give half of λ. By wavevector, the 7% of the zone that couples most strongly gives half. The three lowest of the 18 branches give 17%. By the atoms that move, Ba gives 0.03, Au gives 0.03 and As gives 0.03.", "Transition: the isotropic Eliashberg equations give none down to 0.1 K with an assumed repulsion of μ* = 0.13, or even 0.10.", "The coupling makes the electrons 1 + λ = 1.09 times as heavy, and with that their heat capacity over the temperature is γ = 0.64 mJ/(mol K²) per formula unit. The bands alone give a plasma energy of E = 1.2 eV and a Fermi speed of v = 0.42 × 10⁶ m/s, in the mean over directions. With no isotropic transition, no gap, penetration depth or coherence length is given.", "With an eighth of the points on the mesh for the Fermi surface, λ comes out 28% lower. That is usually mostly the coarser mesh's own error, and no error bar. The density of states on the mesh for the Fermi surface is 10% below the converged one, so λ is probably about as much too low. The figure that is given for the states at the Fermi level is the converged one, and not the mesh's. The phonons' own mesh wasn't refined. At q = (0.5, 0, 0) and q = (0.5, 0, 0.5) in the reciprocal axes of the cell that is given, where a distortion would double the primitive cell, the phonons are merely interpolated, so an instability there could be missed. The usual correction of the interpolated phonons, from the Fermi surface's mesh, couldn't be had, so they are interpolated plainly, which can put λ a fifth or more off."], "on_the_method": {"known_error": "In our tests on 11 heavy superconductors it gave 0.4 to 3.4 times the measured transition temperatures, and typically 0.8 times. Those runs had passed the checks that this one failed."}}, "run_times": {"this_property": ["PBEsol single point, 3 runs (6 atoms): from 5 s (75 k-points) to 11 s (726 k-points) on 4 vCPUs (AMD EPYC), summing to 25 s.", "PBEsol relaxation, 2 runs (6 atoms): 13 s (196 k-points, 5 steps) and 13 s (320 k-points, 3 steps) on 4 vCPUs (AMD EPYC).", "PBEsol+SOC DFPT electron–phonon coupling with its ground state, Boltzmann resistivity and Eliashberg equations (6 atoms, 144 k-points, 18-point q-mesh, 3,888-point fine k- and q-mesh): 39 min on 60 vCPUs (Intel Xeon).", "Together these used 39 vCPU-hours."]}}